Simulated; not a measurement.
{"step": "Si3H8* + Cl* → SiH3SiH2SiH2* + HCl*", "face": "C54-TiSi₂(131)", "about": "Part of a network of reactions for the thermal atomic layer deposition of TiSi2 on itself. The slab was cut from the crystal at rev-vdW-DF2's lattice (a = 4.805, b = 8.267, c = 8.541 Å), and is 7.5 Å thick, with its lowest 50% of atoms held and Si and Ti outermost. In rev-vdW-DF2 its surface energy is 10% above that of the lowest face that was tried, (111), at chemical potentials midway between those of the film's equilibria with its two neighbouring solids. In rev-vdW-DF2's tests of this slab with Cl, CO and an adatom, a finer k-mesh than the energies' moved an energy of adsorption by up to 0.01 eV (0.8%), a wider cell (where the site was the same) by 0.008 eV (0.5%), and more held layers by 0.01 eV (0.7%), where the percentages are of those energies' mean size. By rev-vdW-DF2's static energies this ending would take up more Si even at the film's Si-poor limit, so a lone fragment here binds to a face that would probably be partly covered. The film is taken to be this form of the crystal, though it may grow in another, or be amorphous.", "method": "Plane-wave PAW DFT in our DFT code. rev-vdW-DF2 made the structures and vibrations, from starts that learned potentials proposed, and r²SCAN+rVV10, optB88-vdW and RPBE are single points on those structures. optB88-vdW is close kin to rev-vdW-DF2, so their agreement shows little, and RPBE has no dispersion, so it binds large fragments too weakly. A star marks what is adsorbed. Each fragment is alone in its cell on a clean face, where a film that grows is crowded and rough. Energies are electronic, with no zero-point energy unless they say so. The slab is Ti24Si48, with its lowest 36 atoms held, in a cell of 1.11 nm² by 25 Å, with a dipole correction. Its k-mesh is 2×2 shifted for structures and 3×3 shifted for energies, which are extrapolated from a Gaussian smearing of 0.2 eV. Each energy had a search for lower electronic states. rev-vdW-DF2's also tested for a magnet, and the other methods have spin only where it found one. Wavenumbers are with the slab held still, so by the reduced mass the stretch of a bond to one of its atoms is too low, by up to about half where that atom is much the lighter. Reactants and products are each at their lowest found, and apart, from runs that aren't among those timed here. For a metal complex that any cycle doses, a whole silane, H2, O2, O3 and N2O, that is only among the forms in which it lands from the gas. Atoms count as bonded within 1.22 times the sum of their covalent radii plus 0.1 Å, and hollows of different stacking aren't told apart.", "search": "The learned potential PET-MAD began 18 scans and 40 guesses with the bonds half made, and refined the lowest, which it also tried at 24 other places. Another learned potential climbed from 32 copies of the lowest tops. DFT tried 2 of the lowest paths, and a lower one may exist. Moves between sites and conformers are taken to be faster than the step. One calculator jumped between all these structures, which is the likely cause of any warning on its trajectory's energy.", "known_errors": ["Against 15 barriers of small molecules on Ru, Rh, Ir and NiAl, derived from measurements (three are those of functionals that match molecular beams, one of them RPBE), the mean absolute error was 0.41 eV (46% of the mean size) in rev-vdW-DF2, 0.50 (55%) in r²SCAN+rVV10, 0.35 (39%) in optB88-vdW and 0.16 (18%) in RPBE. On average rev-vdW-DF2 put the 7 from the gas 0.56 eV (77%) too low, the 5 splittings on the surface 0.29 eV (31%) too low and the 3 recombinations 0.28 eV (22%) too high. In rev-vdW-DF2, 29 differences between them of over 0.2 eV (0.87 on average) were 58% off, and 86% had the right sign. So rev-vdW-DF2 missed our pass mark (0.2 eV and 25%, with differences under 50% off and 85% right in sign). RPBE met it. Trends between faces are barely tested. No measured case had a halogen, a precursor or a large ligand, or was on Mo or a silicide.", "A random 162 steps were searched again on PET-MAD alone, about three times as hard and from another seed. In rev-vdW-DF2 its top was over 0.1 eV lower (about 14% of a typical barrier) in 24, and that much higher in 11. Only 10 of the lower ones were converged saddles that lead to the products, and those were at most 0.5 eV lower.", "As a test of the program alone, VASP made r²SCAN+rVV10 single points on the same structures for 1099 steps of smaller fragments without spin. Its barriers differed from our DFT code's by a mean 0.004 eV (0.6% of their mean size), and by at most 0.03."], "outcome": "The top is a saddle that was converged on DFT's forces, with a negative curvature along its mode. DFT relaxations from its two sides gave the structures before and after it. Those could stop at 0.05 eV/Å, so either may be a shelf and no true minimum.", "top_above_the_reactants_eV": {"rev-vdW-DF2": 2.14, "r²SCAN+rVV10": 2.26, "optB88-vdW": 2.22, "RPBE": 2.21, "range": "0.12 eV, 5% of their mean size (0.12 eV without RPBE)"}, "rates": {"about": "By transition-state theory, at kT/h over the highest in free energy of the top and the two sides, with no tunnelling, diffusion or count of equivalent paths. Where two fragments meet, a constant is per site, and is to be multiplied by both coverages. The adsorbate's atoms vibrate harmonically on a rigid slab, with imaginary modes and those under 50 cm⁻¹ raised to that, which understates the entropy of what is loosely bound.", "°C": [200, 300, 400], "forward": {"rev-vdW-DF2_zero_point_change_to_the_top_eV": -0.09, "rev-vdW-DF2_prefactor_over_the_top_at_300_°C_per_s": "4.1e+12", "log10_rate_constant_per_s": {"rev-vdW-DF2": [-9.2, -5.4, -2.6], "r²SCAN+rVV10": [-10.6, -6.5, -3.6], "optB88-vdW": [-10.1, -6.1, -3.2], "RPBE": [-10.1, -6.0, -3.2], "range": [1.4, 1.1, 1.0], "range_without_RPBE": [1.4, 1.1, 1.0]}}}, "in_rev-vdW-DF2": {"apart": {"Si3H8*": "Si to 1 Si and 2 Ti (×2); H to 1 Ti (×3); Si to 2 Si and 1 Ti; H to 1 Si", "Cl*": "Cl to 1 Ti", "SiH3SiH2SiH2*": "Si to 3 Si and 2 Ti; H to 1 Ti (×3); Si to 2 Ti; Si to 1 Ti"}, "along_the_path": {"before": {"eV_against_the_top_on_the_structures_mesh": -1.28, "parting_Si8–H11_Å": 1.68, "forming_H11–Cl12_Å": 2.92, "bonded": "Si to 1 Si and 2 Ti (×2); H to 1 Ti (×3); Si to 2 Si and 1 Ti; H to 1 Si; Cl to 1 Si and 1 Ti"}, "top": {"eV_against_the_top_on_the_structures_mesh": 0.0, "parting_Si8–H11_Å": 2.33, "forming_H11–Cl12_Å": 1.52, "bonded": "Si to 1 Si and 2 Ti (×2); H to 1 Ti (×2); Si to 2 Si and 1 Ti; H to 1 Si; Cl to 1 Ti"}, "after": {"eV_against_the_top_on_the_structures_mesh": -0.23, "parting_Si8–H11_Å": 3.67, "forming_H11–Cl12_Å": 1.31, "bonded": "Si to 1 Si and 2 Ti (×2); H to 1 Ti (×2); Si to 2 Si and 1 Ti; H to 1 Si"}}, "at_the_top": {"bonds_to_the_slab_Å": {"Si1–Ti(s)": [2.65, 2.76], "Si1–Si(s)": [2.73], "H4–Ti(s)": [1.89], "Si5–Si(s)": [2.56, 2.62], "Si5–Ti(s)": [2.64], "H6–Si(s)": [1.67], "Si8–Si(s)": [2.58], "Si8–Ti(s)": [2.61, 2.86], "H10–Ti(s)": [1.98], "Cl12–Ti(s)": [2.65]}, "own_bonds_Å": {"Si1–H2": 1.5, "Si1–H3": 1.53, "Si1–H4": 1.58, "Si1–Si5": 2.57, "Si5–H6": 1.69, "Si5–H7": 1.51, "Si5–Si8": 2.46, "Si8–H9": 1.51, "Si8–H10": 1.62, "H11–Cl12": 1.52}, "bader_charge_e": -1.54, "bader_charges_e": {"Si1": 1.53, "Si5": 0.78, "Si8": 0.89, "Cl12": -0.44}, "work_function_eV": {"clean": 4.38, "with_it": 4.63}, "d_band_centre_of_the_bonded_atoms_when_clean_eV": 1.09, "largest_move_of_a_slab_atom_Å": 0.66, "wavenumbers_cm-1": "520i 81 117 131 153 174 193 213 225 255 271 299 330 397 426 457 478 504 521 575 605 620 652 772 831 889 1147 1167 1218 1381 1513 1747 1923 2042 2049 2113", "structure_Å": "Si1 0.00 0.00 1.88; H2 1.14 -0.03 2.86; H3 -1.22 -0.28 2.76; H4 -0.15 1.57 1.86; Si5 -0.67 -2.47 1.63; H6 -0.03 -4.01 1.33; H7 -0.01 -2.50 2.98; Si8 -3.02 -3.20 1.69; H9 -3.28 -3.60 3.11; H10 -3.74 -1.75 1.79; H11 -2.27 -5.40 1.51; Cl12 -1.34 -6.33 2.26; Ti(s) 0.09 -1.12 -0.51; Ti(s) -0.61 -7.81 0.18; Si(s) 1.76 0.69 -0.09; Si(s) 0.65 -3.72 -0.17; Si(s) -2.13 -2.24 -0.53; Ti(s) -3.56 -4.38 -0.58; Ti(s) -4.52 -1.44 -0.01"}}, "notes": ["HCl* has no energy, as it relaxed to Cl* + H*."], "doubts": ["Some of these results are doubtful; see the notes after them."], "notes_on_the_results": {"doubts": ["SiH3SiH2SiH2* is 0.20 eV higher in rev-vdW-DF2 in the lowest pose found with no bond past the usual limit."]}, "run_times": ["a search for a fragment's poses with the learned potential PET-MAD (83 atoms): 1,132 s on 16 vCPUs (AMD EPYC).", "a search for a step's saddles with the learned potential PET-MAD (84 atoms): 2,059 s on 16 vCPUs (AMD EPYC).", "rev-vdW-DF2 search for a saddle and its ends in our DFT code, with the learned potential PET-MAD choosing the steps (84 atoms): 530 s on 16 vCPUs (AMD EPYC).", "rev-vdW-DF2 relaxation of a slab in our DFT code (72 atoms): 31 s on 16 vCPUs (AMD EPYC).", "rev-vdW-DF2 single point on a slab in our DFT code, with a search for lower electronic states, 3 runs (72 to 84 atoms): 14 to 344 s each on 16 vCPUs (AMD EPYC).", "r²SCAN+rVV10 single point on a slab in our DFT code, with a search for lower electronic states, 2 runs (72 to 84 atoms): 94 to 104 s each on 16 vCPUs (AMD EPYC).", "optB88-vdW single point on a slab in our DFT code, with a search for lower electronic states, 2 runs (72 to 84 atoms): 31 to 35 s each on 16 vCPUs (AMD EPYC).", "RPBE single point on a slab in our DFT code, with a search for lower electronic states, 2 runs (72 to 84 atoms): 34 to 40 s each on 16 vCPUs (AMD EPYC, Intel Xeon).", "searches for saddles and their ends with a learned potential, and not DFT (84 atoms): 30 s on one shared H100.", "rev-vdW-DF2 force constants of an adsorbate by finite differences in our DFT code, 2 runs (84 atoms): 423 to 458 s each on 16 vCPUs (AMD EPYC, Intel Xeon)."]}